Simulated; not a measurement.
{"formula": "Ta2Nb5", "space_group": "R-3m", "property": "optical response and colour of a metal", "method": {"name": "r²SCAN", "program": "dft", "known_error": "In our tests on 21 metals, its reflectance near 633 nm missed the measured one by 4 percentage points in the median, but by 19 to 28 in copper, TiN and AuAl₂, and in an earlier test by 38 in VN."}, "notes": ["The spectrum is that of independent particles, without local fields or spin–orbit coupling. The free electrons' damping isn't calculated, but taken as 0.1 eV. The transitions between bands are smeared by 0.1 eV, and their lifetimes, which would smooth peaks and dips, are left out.", "A reflectance is a flat surface's at normal incidence, and the colour is that of its mirror reflection in daylight. They and ε are means over polarisations. The film is free-standing and has that mean ε, and the sunlight is AM1.5G. The sphere is far smaller than the wavelength, and a value for a range is a mean over photon energy. The dip is the lowest clear local minimum from 390 to 750 nm, and its place is only rough.", "The lowest plasmon is taken as the first energy at which ε₁ rises through zero with an ε₂ under 2, or under 5 if that zero is sharp. The strongest peak of energy loss can lie far higher. Over 8 eV ε₁ often grazes zero, so the plasmon can be many eV wide, and another zero could have counted. Its energy hasn't been tested against measurement."], "structure": {"cell": {"a": 4.668, "c": 20.055}, "sites": [["Ta", "6c", 0, 0, 0.1426], ["Nb", "3a", 0, 0, 0], ["Nb", "6c", 0, 0, 0.2848], ["Nb", "6c", 0, 0, 0.4292]], "relaxed_in": "r²SCAN", "starting_structure": "a calculated one from the Alexandria database"}, "values": {"unscreened_plasma_energy_of_free_electrons_eV": 7.81, "polarisation_of_plasmon_and_onset": "none, as they are those of the mean ε", "lowest_plasmon_eV": 10.33, "interband_onset_eV": null, "reflectance_percent": {"450 nm": 53, "550 nm": 49, "633 nm": 50, "650 nm": 52}, "permittivity_at_633_nm": {"ε1": -1.8, "ε2": 14}, "dip_in_reflectance": {"wavelength_nm": 590, "reflectance_percent": 49}, "interband_ε2": {"0.5 eV": 32, "0.75 eV": 11, "1 eV": 8.7, "1.25 eV": 10, "1.5 eV": 11, "2 eV": 14, "3 eV": 19, "5 eV": 24}, "plasmonic_quality_−ε1/ε2_at_633_nm": 0.13, "colour_CIELAB": {"L*": 76, "a*": 2, "b*": -3, "C*": 4}, "sunlight_absorbed_by_an_opaque_piece_percent": 31, "daylight_through_a_10_nm_film_percent": 27, "width_of_hyperbolic_range_eV": 0.0, "absorption_of_a_small_sphere_in_water_um2_per_um3": {"400 to 700 nm": 14, "700 to 1350 nm": 4.5}, "mean_interband_ε2_from_800_to_2500_nm": 12}, "ground_state": {"method": "r²SCAN", "program": "dft", "energy_above_hull_meV_per_atom": 4, "magnetic_order": "none"}, "notes_on_the_results": {"notes": ["The mean ε₁ first rises through zero at 2.06 eV, but with an ε₂ of 15 that is too damped to count as a plasmon. The lowest zero that is sharp, or has little loss, is the plasmon at 10.33 eV.", "Up to 8 eV, the mean ε₂ of the transitions between bands has local peaks of 20 at 2.8 eV and 24 at 5.0 eV. It is already over 1 at 0.3 eV, the lowest energy that is looked at, so no onset is given. A clear window, in which it stays under 1 just above the plasmon, is looked for only where the plasmon lies under 5 eV.", "Between 0.5 and 5 eV, a small sphere of it in water absorbs with its most prominent peak at 3.87 eV, where its cross-section for each volume is 28 μm² per μm³ and ε is 0.39 + 14i. The sphere's plasmon needs ε₁ near −3.5 and a small ε₂."]}, "run_times": {"this_property": ["r²SCAN single point with independent-particle optics (7 atoms, 500 k-points, 121 bands, k·p interpolation between the k-points): 1.9 min on 4 vCPUs (AMD EPYC)."]}}